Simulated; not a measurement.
{"formula": "YbRe3O12", "space_group": "P6_3/m", "property": "electric field gradients and quadrupole couplings", "method": {"name": "r²SCAN", "program": "dft", "known_error": "In our tests on 74 crystals, none a known magnet or with a U, 83 quadrupole couplings lay typically 10% from the measured ones, but small ones can be far off, and in four salts with nearly degenerate d orbitals Fe's Mössbauer splittings were mostly 1.6 to 3 times too large."}, "notes": ["The gradients are for atoms at rest. Vzz is the tensor's principal value of largest size. A coupling is the size of eQVzz/h, for the isotope's tabulated quadrupole moment Q (Stone, IAEA, INDC(NDS)-0833, 2021). A site's number counts its element's sites in the structure's order. The gradients are calculated with harder PAW data than usual, which can change the gradients at elements other than Re by about a tenth.", "Spin–orbit coupling is left out, which can move the gradients at and beside Yb and Re. In our tests it moved some heavy elements' by next to nothing, and Bi's in Bi₂Se₃ by over half.", "The remaining notes are on the crystal's structure and ground state.", "r²SCAN binds trivalent Yb too weakly, by about 0.6 eV for each Yb atom beyond its usual error, and divalent YbCl₂ by 0.4, in our tests against measurement. It also puts Yb's filled 4f levels too high, which narrows the gap of a compound of divalent Yb or closes it.", "Beside the open 4f shell of trivalent Ce, Eu or Yb, the gap in r²SCAN usually opens at the 4f levels, and was 4 to 8 times too narrow in our tests on five oxides.", "With spin–orbit coupling a gap in r²SCAN is usually too narrow, so it needn't be nearer the real one than the gap without.", "r²SCAN can choose the wrong magnetic order, or give one to a crystal that really has none."], "caution": "The crystal's structure or ground state is in some doubt; see the notes after the results.", "values": {"sites": {"Yb": {"Vzz_1e21_V_per_m2": null}, "Re": {"Vzz_1e21_V_per_m2": -3.76, "asymmetry": 0.04, "Vzz_axis": "at right angles to c", "isotope": "187Re", "quadrupole_coupling_size_MHz": 176, "highest_NQR_line_MHz": 52.9}, "O1": {"Vzz_1e21_V_per_m2": 3.83, "asymmetry": 0.44, "isotope": "17O", "quadrupole_coupling_size_MHz": 2.37, "highest_NQR_line_MHz": 0.686}, "O2": {"Vzz_1e21_V_per_m2": -1.56, "asymmetry": 0.64, "isotope": "17O", "quadrupole_coupling_size_MHz": 0.968, "highest_NQR_line_MHz": 0.272}, "O3": {"Vzz_1e21_V_per_m2": 4.21, "asymmetry": 0.52, "isotope": "17O", "quadrupole_coupling_size_MHz": 2.61, "highest_NQR_line_MHz": 0.746}}}, "structure": {"cell": {"a": 9.995, "c": 6.041}, "sites": [["Yb", "2c", "1/3", "2/3", 0.25], ["Re", "6h", 0.3969, 0.0922, 0.25], ["O", "6h", 0.1073, 0.4008, 0.25], ["O", "6h", 0.2754, 0.165, 0.25], ["O", "12i", 0.1576, 0.6427, 0.5169]], "relaxed_in": "r²SCAN", "starting_structure": "a calculated one from the Materials Project"}, "ground_state": {"method": "r²SCAN", "program": "dft", "energy_above_hull_meV_per_atom": 0, "magnetic_order": "ferromagnetic", "kind_of_order_is_decided_in_this_method": false}, "notes_on_the_results": {"notes": ["In 10²¹ V/m², Vzz comes out as −9.36 (asymmetry 0.23) at Yb. That isn't given as a value, since the f shell may be partly filled, and this calculation can't be relied on for which of its orbitals are filled.", "Among the atoms of Re, Vzz lies along 3 different directions.", "By Löwdin's projections, Re's d orbitals hold 4.56 electrons, and dxy + dx²−y² − (dxz + dyz)/2 − dz² is −0.03, with z along the axis of Vzz. These counts move charge from anions to cations, so they compare only between sites with like neighbours, and to about 0.03 electron. A positive imbalance makes Vzz more positive, but uneven p orbitals, which aren't counted, often outweigh it.", "The gradients are those of the magnetic state, whose order, uneven filling of the orbitals or slight distortion can give a site a gradient or an asymmetry that the structure's symmetry forbids. Where it makes a site's atoms differ, the largest is given. Vzz runs from −3.76 to −3.36 at Re and from −1.56 to −1.48 at O2. An NQR line leaves out the hyperfine field of that order, which would split it.", "The remaining notes are on the crystal's structure and ground state.", "The magnetic order is undecided, since the lowest states are too close to rank with confidence.", "A distortion to a lower symmetry shifts atoms by up to 0.02 Å, which is averaged out in the structure that is given.", "The ground state's band edges weren't searched for again with spin–orbit coupling, so its gap with that may be too wide."]}, "run_times": {"this_property": ["r²SCAN single point with electric field gradients (64 atoms, 40 k-points, spin-polarised, 800 eV cutoff): 17 min on 32 vCPUs (AMD EPYC).", "r²SCAN single point (64 atoms, 40 k-points, spin-polarised): 13 min on 16 vCPUs (AMD EPYC).", "Together these used 13 vCPU-hours."]}}